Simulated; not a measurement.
{"formula": "CaNi2As2", "space_group": "I4/mmm", "property": "surface energy and work function", "of": {"face": "(0 0 1)", "terminations": ["Ca, with As at 1.31 Å beneath it as cut", "As, with 2 Ni at 1.17 Å beneath it as cut"]}, "method": {"name": "r²SCAN on a slab", "program": "dft", "known_error": "In our r²SCAN tests, work functions were 0.2 eV too low on average and up to 0.7 (37 faces of 16 crystals), and five elements' mean surface energies within 21% of measurement; compounds' are untested."}, "notes": ["The surface stress is rough: in our test on one face of a metal, it went from 0.8 to 1.9 N/m with the mesh and the thickness.", "The cut breaks 24.3 Ca–As (3.15 Å) and 6.1 As–As (2.63 Å) bonds per nm², for the two new faces together.", "The slab's two sides differ, so its energy and stress are their means, and any pair of numbers is in the order of the terminations.", "The slab is bare and stoichiometric. A learned potential (PET-OMat) chose its cut and starting positions, from which r²SCAN relaxed it, with its middle held. A reconstruction may have been missed, and no other thickness was tried."], "structure": {"cell": {"a": 4.055, "c": 9.935}, "sites": [["Ca", "2a", 0, 0, 0], ["Ni", "4d", 0, 0.5, 0.25], ["As", "4e", 0, 0, 0.3678]], "relaxed_in": "r²SCAN", "starting_structure": "a calculated one from the Materials Project", "slab": {"atoms": 30, "thickness_A": 14.9, "surface_cell": {"a": 4.06, "b": 8.11, "gamma": 90.0}}}, "values": {"mean_surface_energy_J_per_m2": 0.9, "work_function_eV": [2.35, 4.81], "mean_tensile_surface_stress_averaged_over_directions_N_per_m": 0.8, "outer_atoms_move_out_from_slab_middle_A": [{"Ca": -0.33}, {"As": 0.0}]}, "ground_state": {"method": "r²SCAN", "program": "dft", "energy_above_hull_meV_per_atom": 0, "magnetic_order": "none"}, "notes_on_the_results": {"notes": ["Relaxing doubles the face's cell.", "Another cut of this face gives 0.88 J/m²."]}, "run_times": {"this_property": ["The learned potential PET-OMat, first guess at the structure, which DFT may not use (5 atoms): 9 s on 4 vCPUs (Intel Xeon).", "The learned potential PET-OMat, screening and relaxations of candidate slabs, 3 runs (at most 112 atoms): from 40 s (1 face) to 1.8 min (12 faces) on 16 vCPUs, summing to 3.3 min.", "r²SCAN relaxation in a fixed cell, 5 runs (cell with vacuum): from 29 s (20 atoms, 81 k-points, 5 steps) to 80 s (40 atoms, 36 k-points, 5 steps) on 16 vCPUs (AMD EPYC), summing to 4.9 min.", "r²SCAN single point, 7 runs: from 19 s (10 atoms, 1,372 k-points) to 84 s (30 atoms, 98 k-points, cell with vacuum) on 16 vCPUs (AMD EPYC), summing to 5.8 min.", "r²SCAN single point, 2 runs (5 atoms): 48 s (3,528 k-points) and 62 s (2,548 k-points) on 4 vCPUs (AMD EPYC).", "Together these used 3.9 vCPU-hours.", "These runs were for 5 cuts of its faces together."]}}